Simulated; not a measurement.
{"material": "WNi₄ on GaSb(001)", "family": "metallic compounds on III–V and II–VI semiconductors", "design": {"semiconductor": "GaSb", "face": "(001)", "contact": "WNi4"}, "name": "WNi₄ on GaSb(001)", "semiconductor": "GaSb", "semiconductor_face": "(001)", "contact": "WNi4", "contact_structure": "relaxed from COD 1523560", "contact_space_group": "I4/m", "spin": "none, so any magnetic order is left out", "terminating_element": null, "segregated_element": null, "method": "Periodic cells of alternating semiconductor and contact, each with two interfaces and its own orientation of the contact, which takes the strain. The learned potential PET-MAD chose each cell's endings and arrangement. Our DFT code then relaxed all but the semiconductor's middle in r²SCAN (PAW, 480 eV). A barrier joins r²SCAN's Fermi level to the bulk's HSE06 band edges through the electrostatic potential in that middle, with spin–orbit coupling in the valence edge. It and the interface energy are means of the cell's two interfaces. The interface energy is against the bulk semiconductor and the strained contact, whose strain energy is the learned potential's, at the chemical potentials given, and against the pure element for any added atoms. A relaxation has settled once its forces are under 0.12 eV/Å and the next step promises under 0.03 eV, or once they are under 0.35 eV/Å and two steps have gained under 0.03 eV.", "check_against_measurements": {"summary": "This method failed its comparison with measurements on such contacts. Against 47 published barriers of cleanly laid contacts on III–V crystals, nearly all pure metals and two on an antimony-covered face, it was 0.30 eV off (root mean square), and 0.19 eV too low on average. The difference between two contacts on one crystal was 0.22 eV off, which is worse than the 0.17 eV of predicting none, though the difference between two semiconductors under one metal did beat that. These compounds, the ordered alloys and interface energies are unchecked. So these values are this method's, and aren't known to be a real contact's.", "properties": {}}, "notes": ["every interface is clean and at 0 K; the search lets the outer 3 to 4 Å of each crystal mix, which for a reactive metal can take up most or all of the contact, as that may be only 11 Å thick", "the search is short and can miss the lowest arrangement, and the barriers have no image lowering or band bending", "the k-mesh is shifted to leave out the zone's centre, so states at a band's very edge aren't sampled; a negative barrier means that the Fermi level lies in the band, and its size is rough", "VASP supplied the band edges' small steps from the k-mesh to the true extrema, and the spin–orbit shift"], "caution": "Some of these results are doubtful; see the notes after them.", "electron_barrier_eV": 0.46, "hole_barrier_eV": 0.07, "hse06_band_gap_eV": 0.54, "interface_energy_J_per_m2": 0.66, "values_are": "means over the cells", "cells_without_a_result": 0, "barrier_standard_error_eV": 0.1, "barrier_standard_error_is": "from the 0.14 eV by which such a contact's cells usually scatter", "chemical_potentials_against_the_elements_eV": {"Ga": -0.23, "Sb": -0.23, "W": -0.15, "Ni": -0.04}, "cells": [{"contact_face": "(110)", "contact_strains_percent": [1.9, -2.1], "area_angstrom2": 112.8, "formula": "Ga53Ni120Sb48W24", "electron_barrier_eV": 0.53, "hole_barrier_eV": 0.01, "interface_energy_J_per_m2": 0.6, "rough_electron_barriers_at_the_semiconductors_upper_and_lower_faces_from_the_field_in_its_middle_eV": [0.47, 0.59], "k_mesh": [4, 2, 1], "largest_force_eV_per_angstrom": 0.054, "relaxation_settled": true, "thickest_mixed_layer_angstrom": 1.2, "contact_atoms": 144, "contact_atoms_over_3.6_angstrom_from_the_semiconductors": 83, "structure_from_the_learned_potential": {"lattice_angstrom": [[4.336, 8.672, 0.0], [-8.672, 8.672, 0.0], [2.822, -6.569, 38.517]], "species": ["W", "W", "W", "W", "W", "W", "W", "W", "Ni", "Ni", "Ni", "Ni", "Ni", "Ni", "Ni", "Ni", "Ni", "Ni", "Ni", "Ni", "Ni", "Ni", "Ni", "Ni", "Ni", "Ni", "Ni", "Ni", "Ni", "Ni", "Ni", "Ga", "Ni", "Ga", "Ni", "Ni", "Ni", "Ni", "Ni", "Ni", "Ga", "Ga", "Ga", "Sb", "Sb", "Sb", "Sb", "Sb", "Sb", "Ga", "Ga", "Ga", "Ga", "Ga", "Ga", "Sb", "Sb", "Sb", "Sb", "Sb", "Sb", "Ga", "Ga", "Ga", "Ga", "Ga", "Ga", "Sb", "Sb", "Sb", "Sb", "Sb", "Sb", "Ga", "Ga", "Ga", "Ga", "Ga", "Ga", "Sb", "Sb", "Sb", "Sb", "Sb", "Sb", "Ga", "Ga", "Ga", "Ga", "Ga", "Ga", "Sb", "Sb", "Sb", "Sb", "Sb", "Sb", "Ga", "Ga", "Ga", "Ga", "Ga", "Ga", "Sb", "Sb", "Sb", "Sb", "Sb", "Sb", "Ga", "Ga", "Ga", "Ga", "Ga", "Ga", "Sb", "Sb", "Sb", "Sb", "Sb", "Sb", "Ga", "Ga", "Ga", "Ga", "Ga", "Sb", "Sb", "Ga", "Sb", "Sb", "Ni", "Ni", "Sb", "Sb", "Ga", "Ga", "Ga", "Ga", "Ga", "Ga", "Ni", "Ni", "Ni", "Ni", "Ni", "Ni", "Ni", "Ni", "Ni", "Ni", "Ni", "Ni", "Ni", "Ni", "Ni", "Ni", "Ni", "Ni", "Ni", "Ni", "Ni", "Ni", "Ni", "Ni", "W", "W", "W", "W", "W", "W", "W", "W", "Ni", "Ni", "Ni", "Ni", "Ni", "Ni", "Ni", "Ni", "Ni", "Ni", "Ni", "Ni", "Ni", "Ni", "Ni", "Ni", "Ni", "Ni", "Ni", "Ni", "Ni", "Ni", "Ni", "Ni", "Ni", "Ni", "Ni", "Ni", "Ni", "Ni", "Ni", "Ni", "W", "W", "W", "W", "W", "W", "W", "W", "Ni", "Ni", "Ni", "Ni", "Ni", "Ni", "Ni", "Ni", "Ni", "Ni", "Ni", "Ni", "Ni", "Ni", "Ni", "Ni", "Ni", "Ni", "Ni", "Ni", "Ni", "Ni", "Ni", "Ni", "Ni", "Ni", "Ni", "Ni", "Ni", "Ni", "Ni", "Ni"], "cartesian_positions_angstrom": [[0.513, 5.666, -14.603], [-7.086, 9.989, -14.532], [-1.66, 14.34, -14.504], [-2.216, 3.475, -14.488], [-0.568, 10.01, -14.485], [-4.37, 12.154, -14.5], [-3.277, 7.831, -14.491], [3.196, 7.808, -14.432], [-4.013, 14.536, -13.72], [-2.916, 10.243, -13.714], [-1.83, 5.901, -13.702], [-6.736, 12.358, -13.718], [-0.75, 1.534, -13.698], [-5.626, 8.058, -13.686], [-0.189, 12.401, -13.63], [0.872, 8.044, -13.622], [-0.307, 4.02, -12.977], [-7.924, 8.263, -12.93], [-5.268, 10.422, -12.933], [-4.178, 6.094, -12.913], [-2.513, 12.636, -12.896], [1.259, 10.406, -12.864], [-1.429, 8.334, -12.84], [2.219, 6.02, -12.843], [-3.807, 8.557, -12.165], [-4.996, 12.826, -12.139], [-1.148, 10.715, -12.092], [-2.16, 15.065, -12.095], [-2.662, 4.207, -12.073], [-7.582, 10.594, -12.089], [2.721, 8.51, -11.999], [-0.138, 6.332, -11.982], [-4.48, 15.142, -11.446], [-1.068, 2.481, -11.367], [-3.462, 10.905, -11.35], [-2.416, 6.653, -11.306], [-5.972, 8.755, -11.133], [-0.586, 13.169, -10.941], [1.152, 4.2, -11.026], [0.453, 8.6, -10.929], [0.596, 11.15, -10.656], [-8.254, 8.616, -10.614], [-4.686, 6.874, -10.6], [-3.069, 13.282, -10.482], [-5.802, 11.141, -10.363], [-2.075, 9.012, -10.334], [2.066, 6.428, -10.231], [-2.524, 4.933, -9.594], [2.351, 9.507, -9.35], [0.146, 4.219, -8.848], [-5.398, 8.561, -8.567], [-0.114, 8.59, -8.41], [-0.736, 13.002, -8.378], [-7.886, 8.683, -8.121], [-3.298, 12.933, -7.844], [0.043, 2.257, -6.915], [0.002, 6.358, -6.978], [-0.042, 10.83, -6.908], [-4.386, 6.548, -6.945], [-4.34, 10.666, -6.954], [-4.326, 15.167, -6.875], [-2.168, 15.176, -5.366], [-6.504, 10.84, -5.366], [2.168, 6.504, -5.366], [2.168, 10.84, -5.366], [-2.168, 6.504, -5.366], [-2.168, 10.84, -5.366], [-6.504, 8.672, -3.833], [-6.504, 13.008, -3.833], [2.168, 8.672, -3.833], [-2.168, 4.336, -3.833], [-2.168, 8.672, -3.833], [-2.168, 13.008, -3.833], [0.0, 13.008, -2.3], [-4.336, 8.672, -2.3], [-4.336, 13.008, -2.3], [4.336, 8.672, -2.3], [0.0, 4.336, -2.3], [0.0, 8.672, -2.3], [-4.336, 6.504, -0.766], [-4.336, 10.84, -0.766], [-4.336, 15.176, -0.766], [0.0, 2.168, -0.766], [0.0, 6.504, -0.766], [0.0, 10.84, -0.766], [2.168, 10.84, 0.766], [-2.168, 6.504, 0.766], [-2.168, 10.84, 0.766], [-2.168, 15.176, 0.766], [-6.504, 10.84, 0.766], [2.168, 6.504, 0.766], [-2.168, 4.336, 2.3], [-2.168, 8.672, 2.3], [-2.168, 13.008, 2.3], [-6.504, 8.672, 2.3], [-6.504, 13.008, 2.3], [2.168, 8.672, 2.3], [4.336, 8.672, 3.833], [0.0, 4.336, 3.833], [0.0, 8.672, 3.833], [0.0, 13.008, 3.833], [-4.336, 8.672, 3.833], [-4.336, 13.008, 3.833], [0.0, 2.168, 5.366], [0.0, 6.504, 5.366], [0.0, 10.84, 5.366], [-4.336, 6.504, 5.366], [-4.336, 10.84, 5.366], [-4.336, 15.176, 5.366], [-2.194, 15.166, 6.902], [-6.518, 10.918, 6.883], [2.192, 6.553, 6.97], [2.178, 10.787, 6.948], [-2.158, 6.371, 6.892], [-2.179, 10.855, 6.877], [-2.098, 8.625, 8.284], [-6.606, 8.698, 8.352], [-6.289, 13.033, 8.436], [-2.25, 13.012, 8.475], [-1.976, 4.24, 8.543], [2.333, 8.706, 8.642], [-4.306, 8.924, 9.623], [-4.286, 4.371, 9.801], [0.004, 8.661, 9.893], [0.333, 3.858, 10.026], [0.217, 0.505, 10.378], [-5.305, 11.177, 10.819], [-5.118, 6.675, 10.977], [-3.29, 13.318, 11.039], [-0.938, 10.774, 11.378], [-0.111, 6.352, 11.418], [0.973, 2.285, 11.768], [-4.066, 8.866, 12.003], [-4.701, 15.523, 12.406], [-1.474, 2.622, 12.507], [-2.562, 6.986, 12.786], [-6.328, 9.022, 12.836], [1.389, 4.52, 12.86], [-3.503, 11.166, 12.878], [-0.84, 13.357, 12.906], [0.327, 8.931, 12.918], [1.623, 6.934, 13.353], [0.054, 0.538, 13.401], [0.545, 11.375, 13.449], [-3.179, 13.53, 13.449], [-1.058, 4.986, 13.476], [-2.057, 9.291, 13.486], [-5.868, 11.36, 13.504], [-4.84, 7.034, 13.532], [0.412, 2.876, 14.312], [-7.201, 7.248, 14.324], [2.106, 9.462, 14.325], [-5.495, 13.794, 14.334], [-0.657, 7.267, 14.358], [-3.345, 5.137, 14.372], [-4.426, 9.422, 14.386], [-1.712, 11.633, 14.407], [3.479, 7.51, 15.067], [-1.92, 3.194, 15.092], [-4.073, 11.857, 15.154], [0.795, 5.332, 15.147], [-2.984, 7.522, 15.161], [-6.792, 9.672, 15.155], [-0.273, 9.689, 15.178], [-1.376, 14.033, 15.178], [1.188, 7.731, 15.928], [-6.407, 12.072, 15.932], [-0.443, 1.204, 15.948], [-3.702, 14.231, 15.958], [-5.342, 7.726, 15.963], [0.114, 12.08, 15.973], [-2.606, 9.902, 15.975], [-1.528, 5.555, 15.976], [-0.085, 3.605, 16.719], [-7.688, 7.953, 16.737], [1.556, 10.135, 16.737], [2.625, 5.8, 16.732], [-4.966, 10.132, 16.746], [-1.161, 7.963, 16.753], [-3.878, 5.804, 16.766], [-2.25, 12.308, 16.769], [-4.579, 12.509, 17.576], [3.014, 8.166, 17.562], [-0.77, 10.35, 17.588], [-7.282, 10.343, 17.571], [-2.394, 3.833, 17.58], [-1.866, 14.682, 17.591], [0.312, 6.008, 17.569], [-3.49, 8.178, 17.582], [-4.206, 14.896, 18.351], [-0.943, 1.884, 18.345], [-0.402, 12.734, 18.363], [1.759, 4.056, 18.339], [-2.03, 6.229, 18.358], [-5.83, 8.395, 18.358], [0.686, 8.395, 18.339], [-3.118, 10.566, 18.356], [-2.731, 12.942, 19.178], [-8.148, 8.606, 19.173], [1.072, 10.775, 19.174], [-5.44, 10.773, 19.173], [-0.553, 4.27, 19.167], [-4.353, 6.44, 19.178], [2.151, 6.439, 19.168], [-1.638, 8.609, 19.174], [-2.363, 15.332, 19.984], [0.899, 2.329, 19.984], [-2.894, 4.498, 19.988], [-5.074, 13.167, 19.981], [-0.182, 6.666, 19.978], [-3.978, 8.837, 19.981], [2.524, 8.834, 19.982], [-1.275, 10.996, 19.989], [-4.703, 15.561, 20.788], [-1.438, 2.555, 20.788], [-0.908, 13.383, 20.794], [1.267, 4.724, 20.792], [-2.523, 6.894, 20.788], [-6.321, 9.058, 20.8], [0.181, 9.055, 20.791], [-3.617, 11.229, 20.789], [-3.234, 13.598, 21.611], [0.034, 0.599, 21.615], [0.573, 11.428, 21.602], [-5.929, 11.439, 21.616], [-1.045, 4.933, 21.609], [-4.841, 7.093, 21.593], [1.659, 7.1, 21.608], [-2.143, 9.267, 21.623], [-7.203, 7.314, 22.381], [0.411, 2.991, 22.394], [-3.387, 5.155, 22.38], [-5.56, 13.831, 22.397], [-0.68, 7.313, 22.383], [-4.468, 9.509, 22.39], [2.031, 9.493, 22.39], [-1.782, 11.631, 22.395], [-1.392, 14.026, 23.188], [-6.792, 9.728, 23.238], [-1.914, 3.193, 23.2], [-4.086, 11.855, 23.227], [0.805, 5.379, 23.227], [-3.001, 7.532, 23.217], [3.502, 7.528, 23.213], [-0.302, 9.692, 23.207]]}, "structure_relaxed_in_r2scan": {"lattice_angstrom": [[4.336, 8.672, 0.0], [-8.672, 8.672, 0.0], [2.826, -6.572, 38.504]], "species": ["W", "W", "W", "W", "W", "W", "W", "W", "Ni", "Ni", "Ni", "Ni", "Ni", "Ni", "Ni", "Ni", "Ni", "Ni", "Ni", "Ni", "Ni", "Ni", "Ni", "Ni", "Ni", "Ni", "Ni", "Ni", "Ni", "Ni", "Ni", "Ga", "Ni", "Ga", "Ni", "Ni", "Ni", "Ni", "Ni", "Ni", "Ga", "Ga", "Ga", "Sb", "Sb", "Sb", "Sb", "Sb", "Sb", "Ga", "Ga", "Ga", "Ga", "Ga", "Ga", "Sb", "Sb", "Sb", "Sb", "Sb", "Sb", "Ga", "Ga", "Ga", "Ga", "Ga", "Ga", "Sb", "Sb", "Sb", "Sb", "Sb", "Sb", "Ga", "Ga", "Ga", "Ga", "Ga", "Ga", "Sb", "Sb", "Sb", "Sb", "Sb", "Sb", "Ga", "Ga", "Ga", "Ga", "Ga", "Ga", "Sb", "Sb", "Sb", "Sb", "Sb", "Sb", "Ga", "Ga", "Ga", "Ga", "Ga", "Ga", "Sb", "Sb", "Sb", "Sb", "Sb", "Sb", "Ga", "Ga", "Ga", "Ga", "Ga", "Ga", "Sb", "Sb", "Sb", "Sb", "Sb", "Sb", "Ga", "Ga", "Ga", "Ga", "Ga", "Sb", "Sb", "Ga", "Sb", "Sb", "Ni", "Ni", "Sb", "Sb", "Ga", "Ga", "Ga", "Ga", "Ga", "Ga", "Ni", "Ni", "Ni", "Ni", "Ni", "Ni", "Ni", "Ni", "Ni", "Ni", "Ni", "Ni", "Ni", "Ni", "Ni", "Ni", "Ni", "Ni", "Ni", "Ni", "Ni", "Ni", "Ni", "Ni", "W", "W", "W", "W", "W", "W", "W", "W", "Ni", "Ni", "Ni", "Ni", "Ni", "Ni", "Ni", "Ni", "Ni", "Ni", "Ni", "Ni", "Ni", "Ni", "Ni", "Ni", "Ni", "Ni", "Ni", "Ni", "Ni", "Ni", "Ni", "Ni", "Ni", "Ni", "Ni", "Ni", "Ni", "Ni", "Ni", "Ni", "W", "W", "W", "W", "W", "W", "W", "W", "Ni", "Ni", "Ni", "Ni", "Ni", "Ni", "Ni", "Ni", "Ni", "Ni", "Ni", "Ni", "Ni", "Ni", "Ni", "Ni", "Ni", "Ni", "Ni", "Ni", "Ni", "Ni", "Ni", "Ni", "Ni", "Ni", "Ni", "Ni", "Ni", "Ni", "Ni", "Ni"], "cartesian_positions_angstrom": [[0.506, 5.67, -14.611], [-7.093, 9.991, -14.537], [-1.66, 14.346, -14.512], [-2.21, 3.484, -14.492], [-0.574, 10.014, -14.492], [-4.371, 12.156, -14.503], [-3.286, 7.835, -14.492], [3.193, 7.809, -14.439], [-4.004, 14.534, -13.711], [-2.917, 10.24, -13.706], [-1.822, 5.902, -13.713], [-6.735, 12.341, -13.699], [-0.746, 1.53, -13.698], [-5.63, 8.056, -13.68], [-0.18, 12.402, -13.63], [0.874, 8.038, -13.632], [-0.304, 4.023, -12.982], [-7.928, 8.262, -12.927], [-5.282, 10.422, -12.929], [-4.183, 6.095, -12.91], [-2.504, 12.644, -12.905], [1.253, 10.408, -12.881], [-1.432, 8.345, -12.852], [2.226, 6.016, -12.854], [-3.848, 8.585, -12.158], [-5.003, 12.846, -12.137], [-1.15, 10.739, -12.091], [-2.147, 15.086, -12.082], [-2.662, 4.23, -12.082], [-7.591, 10.584, -12.081], [2.696, 8.513, -12.006], [-0.145, 6.336, -12.006], [-4.48, 15.159, -11.454], [-1.086, 2.465, -11.392], [-3.473, 10.938, -11.366], [-2.424, 6.676, -11.33], [-6.0, 8.761, -11.091], [-0.566, 13.181, -10.904], [1.089, 4.199, -10.996], [0.435, 8.584, -10.921], [0.62, 11.16, -10.686], [-8.314, 8.648, -10.6], [-4.672, 6.896, -10.583], [-3.062, 13.31, -10.503], [-5.826, 11.169, -10.384], [-2.07, 9.043, -10.371], [2.038, 6.446, -10.265], [-2.541, 4.976, -9.594], [2.31, 9.552, -9.32], [0.107, 4.235, -8.797], [-5.337, 8.55, -8.526], [-0.127, 8.569, -8.421], [-0.737, 12.965, -8.356], [-7.792, 8.675, -8.116], [-3.304, 12.928, -7.858], [0.04, 2.241, -6.926], [-0.0, 6.356, -6.973], [-0.037, 10.802, -6.906], [-4.37, 6.517, -6.942], [-4.333, 10.657, -6.967], [-4.327, 15.158, -6.893], [-2.168, 15.176, -5.366], [-6.504, 10.84, -5.366], [2.168, 6.504, -5.366], [2.168, 10.84, -5.366], [-2.168, 6.504, -5.366], [-2.168, 10.84, -5.366], [-6.504, 8.672, -3.833], [-6.504, 13.008, -3.833], [2.168, 8.672, -3.833], [-2.168, 4.336, -3.833], [-2.168, 8.672, -3.833], [-2.168, 13.008, -3.833], [0.0, 13.008, -2.3], [-4.336, 8.672, -2.3], [-4.336, 13.008, -2.3], [4.336, 8.672, -2.3], [0.0, 4.336, -2.3], [0.0, 8.672, -2.3], [-4.336, 6.504, -0.766], [-4.336, 10.84, -0.766], [-4.336, 15.176, -0.766], [0.0, 2.168, -0.766], [0.0, 6.504, -0.766], [0.0, 10.84, -0.766], [2.168, 10.84, 0.766], [-2.168, 6.504, 0.766], [-2.168, 10.84, 0.766], [-2.168, 15.176, 0.766], [-6.504, 10.84, 0.766], [2.168, 6.504, 0.766], [-2.168, 4.336, 2.3], [-2.168, 8.672, 2.3], [-2.168, 13.008, 2.3], [-6.504, 8.672, 2.3], [-6.504, 13.008, 2.3], [2.168, 8.672, 2.3], [4.336, 8.672, 3.833], [0.0, 4.336, 3.833], [0.0, 8.672, 3.833], [0.0, 13.008, 3.833], [-4.336, 8.672, 3.833], [-4.336, 13.008, 3.833], [0.0, 2.168, 5.366], [0.0, 6.504, 5.366], [0.0, 10.84, 5.366], [-4.336, 6.504, 5.366], [-4.336, 10.84, 5.366], [-4.336, 15.176, 5.366], [-2.193, 15.156, 6.891], [-6.516, 10.939, 6.876], [2.18, 6.559, 6.947], [2.176, 10.806, 6.954], [-2.158, 6.373, 6.899], [-2.175, 10.864, 6.872], [-2.072, 8.634, 8.276], [-6.589, 8.7, 8.322], [-6.235, 13.068, 8.422], [-2.284, 13.008, 8.478], [-1.976, 4.253, 8.565], [2.355, 8.707, 8.638], [-4.286, 8.9, 9.607], [-4.312, 4.447, 9.825], [0.029, 8.672, 9.916], [0.37, 3.88, 10.005], [0.24, 0.522, 10.314], [-5.281, 11.118, 10.84], [-5.253, 6.725, 10.972], [-3.322, 13.299, 11.048], [-0.956, 10.735, 11.406], [-0.099, 6.347, 11.432], [0.954, 2.282, 11.729], [-4.081, 8.85, 11.99], [-4.698, 15.517, 12.425], [-1.444, 2.6, 12.541], [-2.574, 7.004, 12.812], [-6.328, 9.018, 12.852], [1.379, 4.51, 12.868], [-3.525, 11.163, 12.915], [-0.821, 13.373, 12.885], [0.325, 8.916, 12.925], [1.629, 6.925, 13.356], [0.053, 0.524, 13.393], [0.563, 11.389, 13.419], [-3.157, 13.528, 13.443], [-1.062, 4.978, 13.46], [-2.05, 9.298, 13.471], [-5.883, 11.359, 13.501], [-4.846, 7.038, 13.533], [0.412, 2.867, 14.315], [-7.205, 7.245, 14.339], [2.108, 9.457, 14.321], [-5.481, 13.78, 14.329], [-0.652, 7.258, 14.348], [-3.346, 5.144, 14.37], [-4.425, 9.422, 14.381], [-1.706, 11.651, 14.408], [3.47, 7.509, 15.057], [-1.929, 3.201, 15.101], [-4.077, 11.857, 15.166], [0.794, 5.338, 15.15], [-2.981, 7.532, 15.17], [-6.794, 9.667, 15.164], [-0.27, 9.697, 15.176], [-1.373, 14.037, 15.185], [1.187, 7.731, 15.929], [-6.408, 12.065, 15.93], [-0.444, 1.2, 15.951], [-3.699, 14.23, 15.958], [-5.342, 7.726, 15.965], [0.113, 12.084, 15.975], [-2.603, 9.901, 15.976], [-1.522, 5.551, 15.974], [-0.077, 3.595, 16.719], [-7.687, 7.945, 16.745], [1.562, 10.128, 16.736], [2.63, 5.786, 16.729], [-4.955, 10.123, 16.746], [-1.151, 7.957, 16.751], [-3.865, 5.8, 16.76], [-2.246, 12.298, 16.774], [-4.582, 12.511, 17.566], [3.012, 8.165, 17.548], [-0.77, 10.354, 17.576], [-7.283, 10.338, 17.562], [-2.395, 3.839, 17.57], [-1.867, 14.682, 17.578], [0.314, 6.01, 17.56], [-3.491, 8.183, 17.575], [-4.208, 14.9, 18.36], [-0.945, 1.89, 18.354], [-0.402, 12.739, 18.37], [1.756, 4.059, 18.348], [-2.029, 6.236, 18.363], [-5.834, 8.396, 18.368], [0.688, 8.402, 18.344], [-3.118, 10.568, 18.363], [-2.735, 12.947, 19.166], [-8.152, 8.61, 19.168], [1.067, 10.781, 19.165], [-5.444, 10.779, 19.164], [-0.559, 4.276, 19.16], [-4.356, 6.446, 19.168], [2.146, 6.444, 19.159], [-1.641, 8.614, 19.162], [-2.361, 15.328, 19.974], [0.9, 2.326, 19.976], [-2.892, 4.496, 19.981], [-5.074, 13.168, 19.976], [-0.181, 6.666, 19.973], [-3.978, 8.837, 19.978], [2.526, 8.83, 19.974], [-1.275, 10.996, 19.983], [-4.693, 15.553, 20.785], [-1.432, 2.547, 20.786], [-0.898, 13.375, 20.789], [1.275, 4.716, 20.791], [-2.514, 6.885, 20.786], [-6.312, 9.049, 20.798], [0.191, 9.047, 20.786], [-3.61, 11.222, 20.783], [-3.232, 13.593, 21.59], [0.035, 0.597, 21.596], [0.574, 11.423, 21.587], [-5.928, 11.438, 21.596], [-1.042, 4.929, 21.591], [-4.835, 7.09, 21.578], [1.664, 7.095, 21.59], [-2.138, 9.263, 21.6], [-7.201, 7.314, 22.376], [0.407, 2.99, 22.392], [-3.384, 5.156, 22.386], [-5.558, 13.832, 22.403], [-0.677, 7.314, 22.384], [-4.466, 9.515, 22.391], [2.033, 9.494, 22.389], [-1.784, 11.632, 22.394], [-1.394, 14.026, 23.168], [-6.8, 9.734, 23.223], [-1.917, 3.202, 23.196], [-4.094, 11.864, 23.221], [0.799, 5.381, 23.216], [-2.998, 7.536, 23.21], [3.504, 7.542, 23.211], [-0.306, 9.692, 23.201]]}}, {"contact_face": "(211)", "contact_strains_percent": [3.6, -1.2], "area_angstrom2": 112.8, "formula": "Ga50Ni94Sb48W19", "electron_barrier_eV": 0.4, "hole_barrier_eV": 0.14, "interface_energy_J_per_m2": 0.71, "rough_electron_barriers_at_the_semiconductors_upper_and_lower_faces_from_the_field_in_its_middle_eV": [0.24, 0.55], "k_mesh": [4, 2, 1], "largest_force_eV_per_angstrom": 0.045, "relaxation_settled": true, "thickest_mixed_layer_angstrom": 2.3, "contact_atoms": 113, "contact_atoms_over_3.6_angstrom_from_the_semiconductors": 50, "structure_from_the_learned_potential": {"lattice_angstrom": [[8.672, 0.0, 0.0], [0.0, 13.008, 0.0], [-2.858, 1.813, 35.524]], "species": ["Ni", "Ni", "Ni", "Ni", "Ni", "Ni", "Ni", "Ni", "Ni", "Ni", "Ni", "Ni", "Ni", "Ni", "Ni", "Ni", "W", "W", "Ga", "W", "Ni", "Ni", "Ni", "Ni", "Ni", "Ga", "Ga", "Ni", "Ni", "Sb", "Ni", "Ni", "Ga", "Ni", "Ni", "Ni", "Ni", "Ni", "Ga", "Ni", "Sb", "Ga", "Sb", "Sb", "Sb", "Sb", "Ga", "Ga", "Ga", "Ga", "Ga", "Ga", "Sb", "Sb", "Sb", "Sb", "Sb", "Sb", "Ga", "Ga", "Ga", "Ga", "Ga", "Ga", "Sb", "Sb", "Sb", "Sb", "Sb", "Sb", "Ga", "Ga", "Ga", "Ga", "Ga", "Ga", "Sb", "Sb", "Sb", "Sb", "Sb", "Sb", "Ga", "Ga", "Ga", "Ga", "Ga", "Ga", "Sb", "Sb", "Sb", "Sb", "Sb", "Sb", "Ga", "Ga", "Ga", "Ga", "Ga", "Ga", "Sb", "Sb", "Sb", "Sb", "Sb", "Sb", "Ga", "Ga", "Ga", "Ga", "Ga", "Ga", "Sb", "Sb", "Sb", "Sb", "Sb", "Sb", "Ga", "Ga", "Ga", "Ga", "Ga", "Sb", "Sb", "Sb", "Ga", "Sb", "Sb", "Sb", "Ga", "Ni", "Ni", "Ga", "Ni", "Ni", "Ni", "Ni", "Ni", "Ni", "Ni", "Ni", "Ni", "Ni", "Ni", "Ni", "Ni", "W", "W", "W", "W", "Ni", "Ni", "Ni", "Ni", "Ni", "Ni", "Ni", "Ni", "Ni", "Ni", "Ni", "Ni", "Ni", "Ni", "Ni", "Ni", "W", "W", "W", "W", "Ni", "Ni", "Ni", "Ni", "Ni", "Ni", "Ni", "Ni", "Ni", "Ni", "Ni", "Ni", "Ni", "Ni", "Ni", "Ni", "W", "W", "W", "W", "Ni", "Ni", "Ni", "Ni", "Ni", "Ni", "Ni", "Ni", "Ni", "Ni", "Ni", "Ni", "Ni", "Ni", "Ni", "Ni", "W", "W", "W", "W"], "cartesian_positions_angstrom": [[3.78, 3.101, -14.904], [8.11, 3.113, -14.865], [1.605, 9.603, -14.815], [5.964, 9.561, -14.851], [5.184, 5.167, -14.503], [0.822, 5.204, -14.476], [3.031, 11.707, -14.456], [7.375, 11.672, -14.447], [0.118, 0.765, -14.101], [4.476, 0.731, -14.11], [6.665, 7.243, -14.012], [2.292, 7.254, -14.019], [1.622, 2.825, -13.672], [5.97, 2.825, -13.665], [3.78, 9.32, -13.625], [8.147, 9.325, -13.5], [5.213, 11.336, -13.362], [2.964, 4.96, -13.349], [0.824, 11.472, -13.306], [7.318, 4.954, -13.245], [4.496, 6.921, -12.873], [2.273, 0.51, -12.855], [6.617, 0.438, -12.839], [0.156, 6.932, -12.71], [5.933, 8.956, -12.43], [3.8, 2.611, -12.43], [8.198, 2.444, -12.363], [5.089, 4.66, -12.053], [0.791, 4.584, -12.056], [1.97, 8.826, -11.936], [3.071, 11.304, -11.925], [7.167, 11.222, -11.816], [4.422, 0.325, -11.677], [0.092, 0.167, -11.676], [6.632, 6.62, -11.56], [2.445, 6.395, -11.483], [5.989, 2.271, -11.267], [1.7, 2.221, -11.246], [7.879, 8.763, -11.061], [0.75, 10.793, -11.001], [5.036, 10.4, -10.628], [4.529, 7.332, -10.551], [6.648, 4.447, -10.064], [2.04, 12.927, -10.027], [6.75, 0.149, -10.028], [2.242, 4.344, -9.972], [7.81, 8.698, -8.538], [4.366, 12.937, -8.457], [4.462, 4.332, -8.441], [0.086, 4.46, -8.407], [0.043, 13.016, -8.2], [5.25, 8.581, -8.358], [4.35, 2.138, -6.934], [4.349, 6.489, -6.887], [4.352, 10.741, -6.919], [0.006, 2.269, -6.878], [-0.023, 6.645, -6.941], [-0.026, 10.737, -6.924], [6.504, 10.84, -5.366], [6.504, 2.168, -5.366], [6.504, 6.504, -5.366], [2.168, 10.84, -5.366], [2.168, 2.168, -5.366], [2.168, 6.504, -5.366], [6.504, 13.008, -3.833], [6.504, 4.336, -3.833], [6.504, 8.672, -3.833], [2.168, 13.008, -3.833], [2.168, 4.336, -3.833], [2.168, 8.672, -3.833], [0.0, 8.672, -2.3], [0.0, 0.0, -2.3], [0.0, 4.336, -2.3], [4.336, 8.672, -2.3], [4.336, 0.0, -2.3], [4.336, 4.336, -2.3], [0.0, 10.84, -0.766], [0.0, 2.168, -0.766], [0.0, 6.504, -0.766], [4.336, 10.84, -0.766], [4.336, 2.168, -0.766], [4.336, 6.504, -0.766], [2.168, 6.504, 0.766], [2.168, 10.84, 0.766], [2.168, 2.168, 0.766], [6.504, 6.504, 0.766], [6.504, 10.84, 0.766], [6.504, 2.168, 0.766], [2.168, 8.672, 2.3], [2.168, 13.008, 2.3], [2.168, 4.336, 2.3], [6.504, 8.672, 2.3], [6.504, 13.008, 2.3], [6.504, 4.336, 2.3], [4.336, 4.336, 3.833], [4.336, 8.672, 3.833], [4.336, 0.0, 3.833], [0.0, 4.336, 3.833], [0.0, 8.672, 3.833], [0.0, 0.0, 3.833], [4.336, 6.504, 5.366], [4.336, 10.84, 5.366], [4.336, 2.168, 5.366], [0.0, 6.504, 5.366], [0.0, 10.84, 5.366], [0.0, 2.168, 5.366], [6.529, 2.142, 6.858], [6.52, 6.534, 6.885], [6.514, 10.79, 6.9], [2.132, 2.106, 6.962], [2.136, 6.478, 6.955], [2.17, 10.948, 6.946], [7.281, 4.318, 8.244], [6.524, 0.028, 8.41], [2.106, 8.682, 8.429], [6.415, 8.626, 8.471], [1.874, 0.034, 8.554], [1.528, 4.32, 8.532], [4.225, 0.247, 9.706], [8.595, 8.566, 9.982], [4.238, 8.577, 10.036], [7.419, 0.938, 10.735], [7.23, 3.711, 10.766], [4.399, 2.835, 10.968], [7.903, 10.937, 11.339], [3.714, 10.945, 11.355], [1.416, 4.233, 11.401], [3.138, 6.708, 11.904], [1.12, 0.412, 11.946], [7.177, 6.527, 11.905], [5.207, 0.266, 12.261], [4.588, 8.782, 12.447], [6.592, 2.323, 12.467], [0.381, 8.685, 12.494], [2.444, 2.408, 12.551], [1.57, 10.92, 12.814], [8.133, 4.345, 12.836], [3.782, 4.42, 12.869], [5.917, 10.869, 12.907], [7.403, 12.964, 13.179], [0.894, 6.37, 13.186], [5.179, 6.463, 13.368], [3.087, 12.946, 13.387], [6.719, 8.568, 13.634], [0.162, 2.091, 13.663], [2.399, 8.546, 13.663], [4.506, 2.088, 13.734], [5.936, 4.149, 14.119], [3.77, 10.605, 14.166], [8.087, 10.666, 14.184], [1.61, 4.114, 14.172], [0.868, 12.728, 14.519], [7.406, 6.214, 14.503], [3.038, 6.213, 14.531], [5.245, 12.694, 14.58], [6.693, 1.788, 14.89], [4.536, 8.304, 14.903], [0.197, 8.295, 14.91], [2.345, 1.78, 14.931], [1.608, 10.358, 15.308], [8.104, 3.876, 15.306], [5.945, 10.354, 15.348], [3.782, 3.872, 15.337], [7.396, 12.462, 15.743], [0.884, 5.964, 15.719], [3.062, 12.426, 15.768], [5.231, 5.947, 15.754], [6.689, 8.026, 16.132], [0.169, 1.525, 16.14], [2.351, 8.026, 16.148], [4.516, 1.512, 16.155], [8.122, 10.113, 16.598], [1.616, 3.615, 16.563], [3.79, 10.104, 16.589], [5.956, 3.62, 16.538], [0.902, 12.187, 16.964], [3.069, 5.689, 16.953], [5.252, 12.177, 16.995], [7.408, 5.702, 16.952], [4.511, 7.769, 17.374], [6.676, 1.27, 17.38], [0.166, 7.783, 17.371], [2.339, 1.259, 17.369], [5.962, 9.844, 17.806], [8.12, 3.355, 17.758], [1.617, 9.848, 17.781], [3.79, 3.344, 17.766], [5.239, 5.437, 18.196], [7.411, 11.938, 18.24], [0.898, 5.435, 18.174], [3.075, 11.919, 18.202], [6.67, 7.541, 18.611], [0.187, 1.01, 18.605], [2.344, 7.519, 18.601], [4.511, 1.006, 18.615], [8.129, 9.607, 19.051], [1.629, 3.094, 18.983], [3.802, 9.577, 19.025], [5.96, 3.101, 18.991], [3.071, 5.166, 19.422], [5.242, 11.674, 19.487], [7.4, 5.187, 19.428], [0.904, 11.675, 19.46], [4.499, 7.247, 19.837], [6.679, 0.754, 19.791], [0.161, 7.259, 19.8], [2.35, 0.732, 19.796], [3.793, 2.829, 20.222], [5.945, 9.365, 20.288], [8.121, 2.83, 20.211], [1.632, 9.339, 20.231]]}, "structure_relaxed_in_r2scan": {"lattice_angstrom": [[8.672, 0.0, 0.0], [0.0, 13.008, 0.0], [-2.871, 1.812, 35.529]], "species": ["Ni", "Ni", "Ni", "Ni", "Ni", "Ni", "Ni", "Ni", "Ni", "Ni", "Ni", "Ni", "Ni", "Ni", "Ni", "Ni", "W", "W", "Ga", "W", "Ni", "Ni", "Ni", "Ni", "Ni", "Ga", "Ga", "Ni", "Ni", "Sb", "Ni", "Ni", "Ga", "Ni", "Ni", "Ni", "Ni", "Ni", "Ga", "Ni", "Sb", "Ga", "Sb", "Sb", "Sb", "Sb", "Ga", "Ga", "Ga", "Ga", "Ga", "Ga", "Sb", "Sb", "Sb", "Sb", "Sb", "Sb", "Ga", "Ga", "Ga", "Ga", "Ga", "Ga", "Sb", "Sb", "Sb", "Sb", "Sb", "Sb", "Ga", "Ga", "Ga", "Ga", "Ga", "Ga", "Sb", "Sb", "Sb", "Sb", "Sb", "Sb", "Ga", "Ga", "Ga", "Ga", "Ga", "Ga", "Sb", "Sb", "Sb", "Sb", "Sb", "Sb", "Ga", "Ga", "Ga", "Ga", "Ga", "Ga", "Sb", "Sb", "Sb", "Sb", "Sb", "Sb", "Ga", "Ga", "Ga", "Ga", "Ga", "Ga", "Sb", "Sb", "Sb", "Sb", "Sb", "Sb", "Ga", "Ga", "Ga", "Ga", "Ga", "Sb", "Sb", "Sb", "Ga", "Sb", "Sb", "Sb", "Ga", "Ni", "Ni", "Ga", "Ni", "Ni", "Ni", "Ni", "Ni", "Ni", "Ni", "Ni", "Ni", "Ni", "Ni", "Ni", "Ni", "W", "W", "W", "W", "Ni", "Ni", "Ni", "Ni", "Ni", "Ni", "Ni", "Ni", "Ni", "Ni", "Ni", "Ni", "Ni", "Ni", "Ni", "Ni", "W", "W", "W", "W", "Ni", "Ni", "Ni", "Ni", "Ni", "Ni", "Ni", "Ni", "Ni", "Ni", "Ni", "Ni", "Ni", "Ni", "Ni", "Ni", "W", "W", "W", "W", "Ni", "Ni", "Ni", "Ni", "Ni", "Ni", "Ni", "Ni", "Ni", "Ni", "Ni", "Ni", "Ni", "Ni", "Ni", "Ni", "W", "W", "W", "W"], "cartesian_positions_angstrom": [[3.784, 3.091, -14.919], [8.113, 3.105, -14.89], [1.613, 9.591, -14.809], [5.981, 9.549, -14.853], [5.187, 5.167, -14.519], [0.821, 5.208, -14.482], [3.05, 11.7, -14.463], [7.389, 11.664, -14.463], [0.129, 0.766, -14.12], [4.488, 0.726, -14.109], [6.685, 7.232, -14.011], [2.31, 7.236, -14.024], [1.622, 2.827, -13.699], [5.968, 2.834, -13.695], [3.799, 9.31, -13.644], [8.153, 9.342, -13.49], [5.242, 11.311, -13.355], [2.976, 4.94, -13.365], [0.849, 11.484, -13.338], [7.332, 4.928, -13.262], [4.501, 6.9, -12.892], [2.287, 0.512, -12.865], [6.637, 0.412, -12.852], [0.155, 6.926, -12.706], [5.92, 8.937, -12.435], [3.805, 2.589, -12.459], [8.216, 2.432, -12.397], [5.094, 4.656, -12.074], [0.813, 4.587, -12.067], [1.956, 8.818, -12.011], [3.099, 11.298, -11.943], [7.165, 11.221, -11.756], [4.448, 0.305, -11.719], [0.096, 0.143, -11.694], [6.621, 6.606, -11.571], [2.453, 6.387, -11.494], [6.029, 2.291, -11.307], [1.724, 2.226, -11.266], [7.888, 8.74, -11.076], [0.778, 10.792, -11.057], [5.045, 10.395, -10.615], [4.532, 7.371, -10.604], [6.623, 4.442, -10.056], [2.007, 12.969, -10.025], [6.75, 0.222, -10.016], [2.25, 4.325, -9.966], [7.806, 8.686, -8.54], [4.35, 12.914, -8.474], [4.466, 4.315, -8.436], [0.086, 4.461, -8.422], [0.044, 13.022, -8.169], [5.26, 8.598, -8.317], [4.348, 2.122, -6.933], [4.343, 6.482, -6.893], [4.335, 10.738, -6.896], [0.002, 2.287, -6.867], [-0.02, 6.64, -6.942], [-0.03, 10.724, -6.92], [6.504, 10.84, -5.366], [6.504, 2.168, -5.366], [6.504, 6.504, -5.366], [2.168, 10.84, -5.366], [2.168, 2.168, -5.366], [2.168, 6.504, -5.366], [6.504, 13.008, -3.833], [6.504, 4.336, -3.833], [6.504, 8.672, -3.833], [2.168, 13.008, -3.833], [2.168, 4.336, -3.833], [2.168, 8.672, -3.833], [0.0, 8.672, -2.3], [0.0, 0.0, -2.3], [0.0, 4.336, -2.3], [4.336, 8.672, -2.3], [4.336, 0.0, -2.3], [4.336, 4.336, -2.3], [0.0, 10.84, -0.766], [0.0, 2.168, -0.766], [0.0, 6.504, -0.766], [4.336, 10.84, -0.766], [4.336, 2.168, -0.766], [4.336, 6.504, -0.766], [2.168, 6.504, 0.766], [2.168, 10.84, 0.766], [2.168, 2.168, 0.766], [6.504, 6.504, 0.766], [6.504, 10.84, 0.766], [6.504, 2.168, 0.766], [2.168, 8.672, 2.3], [2.168, 13.008, 2.3], [2.168, 4.336, 2.3], [6.504, 8.672, 2.3], [6.504, 13.008, 2.3], [6.504, 4.336, 2.3], [4.336, 4.336, 3.833], [4.336, 8.672, 3.833], [4.336, 0.0, 3.833], [0.0, 4.336, 3.833], [0.0, 8.672, 3.833], [0.0, 0.0, 3.833], [4.336, 6.504, 5.366], [4.336, 10.84, 5.366], [4.336, 2.168, 5.366], [0.0, 6.504, 5.366], [0.0, 10.84, 5.366], [0.0, 2.168, 5.366], [6.53, 2.155, 6.852], [6.522, 6.536, 6.877], [6.513, 10.783, 6.908], [2.131, 2.118, 6.952], [2.135, 6.48, 6.951], [2.175, 10.958, 6.933], [7.252, 4.323, 8.256], [6.475, 0.025, 8.4], [2.157, 8.691, 8.423], [6.459, 8.616, 8.485], [1.78, 0.038, 8.522], [1.496, 4.33, 8.513], [4.146, 0.262, 9.652], [8.66, 8.618, 9.98], [4.281, 8.613, 10.049], [7.425, 0.918, 10.728], [7.215, 3.735, 10.784], [4.408, 2.786, 10.988], [7.938, 10.95, 11.35], [3.72, 10.993, 11.353], [1.41, 4.265, 11.392], [3.127, 6.699, 11.913], [1.076, 0.386, 12.073], [7.166, 6.488, 11.928], [5.217, 0.255, 12.312], [4.572, 8.776, 12.435], [6.602, 2.295, 12.446], [0.353, 8.683, 12.502], [2.415, 2.412, 12.541], [1.589, 10.892, 12.85], [8.143, 4.31, 12.846], [3.782, 4.408, 12.868], [5.915, 10.856, 12.901], [7.403, 12.978, 13.212], [0.891, 6.357, 13.152], [5.177, 6.473, 13.373], [3.112, 12.946, 13.386], [6.72, 8.566, 13.641], [0.156, 2.111, 13.71], [2.388, 8.546, 13.666], [4.504, 2.103, 13.737], [5.938, 4.151, 14.116], [3.777, 10.608, 14.174], [8.087, 10.674, 14.186], [1.622, 4.125, 14.182], [0.871, 12.716, 14.558], [7.416, 6.201, 14.505], [3.04, 6.216, 14.522], [5.252, 12.685, 14.613], [6.687, 1.787, 14.898], [4.527, 8.305, 14.888], [0.195, 8.293, 14.912], [2.338, 1.784, 14.931], [1.614, 10.36, 15.321], [8.117, 3.883, 15.322], [5.957, 10.346, 15.352], [3.798, 3.871, 15.347], [7.392, 12.462, 15.759], [0.88, 5.976, 15.717], [3.06, 12.433, 15.781], [5.239, 5.954, 15.754], [6.686, 8.031, 16.134], [0.17, 1.532, 16.16], [2.349, 8.034, 16.15], [4.512, 1.522, 16.159], [8.124, 10.1, 16.588], [1.62, 3.604, 16.559], [3.791, 10.095, 16.58], [5.968, 3.607, 16.534], [0.894, 12.19, 16.976], [3.062, 5.694, 16.939], [5.242, 12.177, 17.01], [7.401, 5.715, 16.946], [4.517, 7.766, 17.366], [6.68, 1.268, 17.387], [0.173, 7.785, 17.368], [2.346, 1.256, 17.376], [5.956, 9.851, 17.82], [8.115, 3.363, 17.769], [1.616, 9.854, 17.792], [3.788, 3.348, 17.773], [5.232, 5.432, 18.186], [7.412, 11.928, 18.237], [0.893, 5.441, 18.166], [3.076, 11.918, 18.207], [6.665, 7.529, 18.596], [0.185, 0.998, 18.606], [2.348, 7.506, 18.583], [4.515, 1.001, 18.61], [8.114, 9.612, 19.052], [1.617, 3.093, 18.992], [3.794, 9.583, 19.03], [5.954, 3.099, 18.986], [3.067, 5.162, 19.409], [5.248, 11.661, 19.497], [7.398, 5.181, 19.417], [0.91, 11.668, 19.464], [4.494, 7.255, 19.843], [6.675, 0.742, 19.794], [0.15, 7.273, 19.802], [2.354, 0.729, 19.81], [3.789, 2.827, 20.216], [5.941, 9.355, 20.29], [8.118, 2.82, 20.206], [1.63, 9.326, 20.221]]}}], "notes_on_the_results": {"notes": ["the chemical potentials given are in the middle of the range that the two crystals allow; the search could add or remove atoms at those, as if from a reservoir, and the interface energy includes what that gained; had the two crystals been their only source, with pure elements left over, the same cells would give about 0.8 J/m², or less if those elements reacted in turn", "in 1 of its 2 cells the two crystals have mixed, so the interface isn't abrupt: the barrier there is that of the mixed layer found, and not of the contact's own crystal and face, and the interface energy includes the heat of that reaction, as far as this thin cell and short search let it go", "the calculated gap is 0.2 to 0.4 eV narrower than the measured one"]}, "run_times": ["structure search with the learned potential PET-MAD, 8 runs (155 to 261 atoms): 960 to 2,180 s each on 16 vCPUs (AMD EPYC).", "r²SCAN relaxation in our DFT code, 2 runs (211 to 245 atoms): 195 to 744 s each on 60 vCPUs (AMD EPYC).", "r²SCAN single point in our DFT code (245 atoms): 1,548 s on 60 vCPUs (AMD EPYC).", "r²SCAN single point in our DFT code (211 atoms): 187 s on 60 vCPUs (AMD EPYC)."]}